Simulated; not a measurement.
{"material": "amorphous SiO₂/largely crystalline HfO₂ with an oxide layer of 50% Ra and 50% Zr", "family": "dipole layers between amorphous silica and largely crystalline hafnia", "design": {"dopant": "Zr", "codopant": "Ra", "share": 50}, "added_cations_1e14_per_cm2": {"Ra": 3.63, "Zr": 3.63}, "method": "Learned potentials made this structure. NEP89 quenched the two films, and PET-MAD relaxed them, and then, with every mass set to 25 u, melted the middle of the stack at 5000 K, held it at 3200 K for 4.5 ps, cooled it to 1400 K in 9 ps and then to 100 K, and relaxed it. r²SCAN at 500 eV (PAW, Γ point, dipole correction) then relaxed it for up to 12 steps, towards 0.12 eV/Å. Atoms tagged 0 stayed where the potentials put them, and those tagged 2 moved as one body. The undoped stacks' and crystalline oxides' values were calculated beforehand in the DFT code, with the same PAW files. A threshold shift is the vacuum step of a blank, which is the same stack with a layer of HfO₂, less this stack's.", "check_against_measurements": "This method missed its check: for six elements, differences between mean shifts were 0.32 V off, where 0.25 was allowed and predicting no change gives 0.44. That supports a large change's direction, and not its size. The other quantities are unchecked. No measured shift was compared for Ra. No measured shift was compared for Zr.", "limits": "There is no silicon channel, gate metal or fixed charge, and the layer was put at the interface by hand. The potentials have no explicit long-range electrostatics. PET-MAD's energies favour large dipoles more than r²SCAN's do, so it probably exaggerates differences between layers. The slab's free faces can set its gap. The melt's height is fixed by an assumed volume for each oxide, which the added thickness mostly repeats.", "note": "This is one small glass. Its step scatters from glass to glass by 0.6 to 1.2 V, depending on the layer, so only the mean of many is a prediction. A state's shares are as the DFT code divides it among the atoms, and another division would give other shares.", "zero_of_the_shifts": "The blank only adds HfO₂ to HfO₂, which should shift nothing, yet its vacuum step lies 0.26 ± 0.05 V from that of the stack with no layer, for an unknown cause. So the zero of these shifts is unsure by about that much, and those from the blank were mostly more negative than the measured ones.", "threshold_shift_of_all_cells_V": {"mean": -0.737, "standard_error": 0.071, "cells": 128, "mean_from_the_stack_with_no_layer": -0.472}, "r2SCAN": {"vacuum_step_hafnia_less_silica_eV": -1.361, "slab_gap_eV": 3.521, "highest_filled_state_shares": {"O": 0.94, "Si": 0.0, "Hf": 0.06, "Zr": 0.0, "Ra": 0.0}, "lowest_empty_state_shares": {"O": 0.4, "Si": 0.0, "Hf": 0.54, "Zr": 0.0, "Ra": 0.06}, "threshold_shift_V": -0.101, "largest_force_left_eV_per_angstrom": 0.067, "dopants": {"Ra": {"effective_coordination_number": 6.15, "oxygen_bond_angstrom": 2.819, "share_of_its_oxygens_on_Si": 0.33, "share_of_its_oxygens_on_Hf": 0.54}, "Zr": {"effective_coordination_number": 4.88, "oxygen_bond_angstrom": 2.069, "share_of_its_oxygens_on_Si": 0.29, "share_of_its_oxygens_on_Hf": 0.47}}, "Si_O_Si_bridges": 44, "oxygens_on_one_Si": 8, "O_O_bonds": 0}, "structure_from_the_learned_potentials": {"cell_angstrom": [10.5, 10.5, 30.0], "elements": "O Si O O O O O O O O O O O Si Si Si O O Si Si O O O O Si Si O Si Si O Si O Si O O O O Si O Si Si O O O Si O O O O O Si O O O O O O O Si O Si O Si O O Si Si Si Si O O O Hf O O Hf Hf O O O O O O O O O O O O Hf O O O Hf O Hf O O O O O O Hf O Hf O O Hf Hf Hf O O Hf O O O Hf Hf O O O O Hf O Hf Hf O Hf O Hf O Hf O O Hf Hf O O O Hf O O O Hf O O Zr O Zr Ra Zr O Zr Ra O O Ra O O O Ra O O O", "tags": "01100111000100001100110111110001100100111000001010010110000111100011001111121122222111212221111211212221112211212222112211212122112221122211121211111111111111111111", "positions_angstrom": [[9.02, 7.674, 6.247], [7.056, 8.121, 12.291], [3.422, 7.019, 10.853], [6.569, 7.898, 8.856], [5.704, 0.952, 7.898], [5.245, 0.708, 15.675], [5.488, 7.684, 12.302], [2.596, 1.997, 9.242], [7.184, 9.766, 6.309], [5.627, 4.313, 5.68], [6.888, 3.154, 7.565], [2.998, 4.593, 9.902], [9.786, 10.264, 6.206], [10.114, 6.482, 6.585], [3.222, 9.884, 6.527], [6.782, 3.162, 5.937], [3.232, 2.405, 11.645], [0.219, 6.719, 17.561], [4.653, 4.762, 6.946], [9.652, 3.538, 6.221], [5.697, 5.888, 10.543], [5.415, 3.31, 16.37], [3.261, 10.345, 8.079], [5.146, 2.713, 9.92], [4.654, 6.396, 11.701], [2.416, 6.167, 9.924], [2.306, 10.425, 10.675], [8.256, 5.496, 13.237], [9.175, 4.836, 8.843], [6.327, 1.685, 5.446], [5.993, 0.391, 6.374], [6.934, 10.265, 10.101], [3.24, 0.71, 11.885], [0.166, 2.249, 6.08], [3.303, 5.57, 6.522], [9.662, 5.712, 12.503], [5.41, 5.811, 7.912], [2.508, 6.942, 6.939], [2.539, 0.304, 13.226], [6.422, 0.292, 11.56], [7.635, 8.916, 9.527], [2.224, 7.022, 8.531], [3.272, 8.268, 6.446], [9.987, 6.098, 8.177], [8.67, 9.215, 6.737], [1.891, 0.118, 5.905], [8.004, 8.096, 10.933], [4.352, 3.371, 7.783], [7.047, 9.714, 12.67], [10.084, 5.055, 5.774], [0.534, 0.724, 6.609], [9.8, 4.331, 10.258], [1.067, 7.062, 6.227], [1.237, 4.187, 12.245], [4.129, 5.365, 12.846], [8.748, 9.251, 8.359], [8.274, 3.358, 5.365], [9.363, 3.619, 7.804], [5.638, 2.512, 8.371], [4.816, 0.299, 11.672], [7.569, 2.754, 12.951], [4.0, 2.57, 14.301], [0.184, 5.052, 11.424], [4.597, 10.316, 5.806], [0.81, 0.624, 8.238], [6.348, 6.304, 9.112], [3.486, 3.02, 10.096], [5.34, 2.258, 15.147], [2.168, 0.381, 9.128], [7.698, 5.417, 9.107], [9.102, 2.533, 13.408], [0.978, 6.227, 10.644], [0.279, 7.732, 19.342], [5.608, 8.851, 19.098], [7.423, 8.858, 20.87], [2.079, 0.845, 24.202], [2.242, 10.232, 20.547], [0.245, 9.18, 20.94], [3.828, 7.243, 24.634], [3.828, 10.05, 24.575], [7.327, 10.052, 24.582], [7.33, 1.994, 24.633], [3.829, 4.801, 24.58], [7.27, 4.19, 20.854], [2.776, 4.806, 15.571], [3.867, 8.889, 20.919], [9.069, 4.848, 22.626], [1.928, 3.786, 18.804], [9.077, 7.569, 22.818], [9.078, 0.847, 24.205], [5.577, 10.096, 22.621], [1.118, 2.676, 14.496], [5.076, 0.716, 18.489], [5.424, 9.828, 17.138], [8.758, 6.754, 19.798], [2.079, 6.095, 24.207], [2.082, 8.706, 19.085], [0.493, 3.12, 17.047], [9.068, 10.096, 22.62], [6.628, 2.458, 14.209], [7.326, 4.803, 24.588], [5.578, 4.847, 22.625], [5.58, 0.846, 24.206], [8.34, 5.089, 14.807], [5.408, 5.099, 20.65], [3.786, 0.932, 20.804], [3.828, 1.991, 24.632], [0.329, 3.432, 23.106], [0.221, 2.598, 19.034], [2.264, 4.942, 20.411], [2.076, 4.843, 22.624], [7.312, 9.407, 17.229], [3.83, 8.681, 23.104], [2.079, 2.317, 22.815], [5.579, 7.568, 22.821], [2.076, 10.092, 22.619], [3.881, 7.632, 19.13], [9.202, 4.997, 20.532], [0.326, 10.051, 24.572], [0.329, 7.243, 24.632], [7.188, 0.954, 20.529], [1.415, 1.021, 19.318], [0.329, 8.68, 23.102], [0.588, 0.031, 16.232], [7.329, 3.437, 23.109], [8.811, 10.258, 20.485], [7.33, 7.245, 24.635], [3.829, 3.432, 23.106], [0.336, 3.569, 20.93], [5.43, 10.434, 20.479], [0.33, 1.992, 24.631], [9.077, 6.098, 24.21], [5.581, 2.319, 22.82], [0.146, 5.2, 15.561], [7.36, 7.786, 18.77], [5.58, 6.096, 24.21], [9.079, 2.32, 22.818], [0.327, 4.802, 24.578], [5.815, 6.288, 19.076], [1.512, 5.033, 17.101], [7.692, 6.658, 17.127], [2.078, 7.566, 22.817], [3.974, 3.757, 20.849], [7.328, 8.686, 23.106], [7.371, 4.336, 12.515], [9.407, 8.636, 15.536], [9.31, 6.75, 16.018], [0.597, 6.145, 20.521], [9.881, 3.257, 15.245], [7.008, 2.655, 18.324], [9.32, 10.358, 16.936], [9.211, 3.992, 18.862], [2.631, 3.864, 13.665], [2.633, 1.361, 16.77], [8.808, 1.67, 16.158], [3.769, 6.312, 20.77], [0.058, 0.04, 13.534], [7.152, 1.715, 11.782], [9.297, 1.059, 18.873], [2.706, 6.075, 18.478], [5.291, 5.89, 15.696], [9.243, 9.002, 18.764], [4.267, 8.195, 17.076], [7.675, 7.044, 13.348]]}, "structure_after_r2SCAN": {"cell_angstrom": [10.5, 10.5, 30.0], "elements": "O Si O O O O O O O O O O O Si Si Si O O Si Si O O O O Si Si O Si Si O Si O Si O O O O Si O Si Si O O O Si O O O O O Si O O O O O O O Si O Si O Si O O Si Si Si Si O O O Hf O O Hf Hf O O O O O O O O O O O O Hf O O O Hf O Hf O O O O O O Hf O Hf O O Hf Hf Hf O O Hf O O O Hf Hf O O O O Hf O Hf Hf O Hf O Hf O Hf O O Hf Hf O O O Hf O O O Hf O O Zr O Zr Ra Zr O Zr Ra O O Ra O O O Ra O O O", "tags": "01100111000100001100110111110001100100111000001010010110000111100011001111121122222111212221111211212221112211212222112211212122112221122211121211111111111111111111", "positions_angstrom": [[9.02, 7.674, 6.247], [7.071, 8.198, 12.25], [3.418, 7.065, 10.838], [6.569, 7.898, 8.856], [5.704, 0.952, 7.898], [5.444, 0.833, 15.517], [5.494, 7.832, 12.189], [2.606, 2.009, 9.206], [7.184, 9.766, 6.309], [5.627, 4.313, 5.68], [6.888, 3.154, 7.565], [3.001, 4.618, 9.871], [9.786, 10.264, 6.206], [10.114, 6.482, 6.585], [3.222, 9.884, 6.527], [6.782, 3.162, 5.937], [3.228, 2.445, 11.606], [0.473, 6.902, 17.373], [4.653, 4.762, 6.946], [9.652, 3.538, 6.221], [5.699, 5.916, 10.536], [5.697, 3.438, 16.19], [3.261, 10.345, 8.079], [5.152, 2.745, 9.908], [4.684, 6.501, 11.668], [2.424, 6.19, 9.922], [2.356, 10.465, 10.681], [8.302, 5.572, 13.169], [9.175, 4.836, 8.843], [6.327, 1.685, 5.446], [5.993, 0.391, 6.374], [6.968, 10.283, 10.053], [3.339, 0.758, 11.87], [0.166, 2.249, 6.08], [3.303, 5.57, 6.522], [9.681, 5.886, 12.416], [5.41, 5.811, 7.912], [2.508, 6.942, 6.939], [2.74, 0.313, 13.239], [6.518, 0.375, 11.507], [7.637, 8.917, 9.515], [2.224, 7.022, 8.531], [3.272, 8.268, 6.446], [9.987, 6.098, 8.177], [8.67, 9.215, 6.737], [1.891, 0.118, 5.905], [8.032, 8.109, 10.907], [4.352, 3.371, 7.783], [7.115, 9.79, 12.627], [10.084, 5.055, 5.774], [0.534, 0.724, 6.609], [9.836, 4.362, 10.254], [1.067, 7.062, 6.227], [1.312, 4.375, 12.246], [4.234, 5.49, 12.835], [8.748, 9.251, 8.359], [8.274, 3.358, 5.365], [9.363, 3.619, 7.804], [5.638, 2.512, 8.371], [4.916, 0.421, 11.594], [7.762, 2.825, 12.794], [4.252, 2.71, 14.128], [0.211, 5.144, 11.402], [4.597, 10.316, 5.806], [0.81, 0.624, 8.238], [6.348, 6.304, 9.112], [3.484, 3.044, 10.062], [5.582, 2.38, 14.993], [2.168, 0.381, 9.128], [7.698, 5.417, 9.107], [9.315, 2.695, 13.199], [0.971, 6.31, 10.586], [0.582, 7.926, 19.146], [5.905, 9.027, 18.952], [7.736, 9.073, 20.718], [2.4, 1.106, 24.025], [2.55, 10.445, 20.365], [0.558, 9.395, 20.772], [4.149, 7.505, 24.456], [4.149, 10.312, 24.397], [7.648, 10.314, 24.405], [7.651, 2.255, 24.455], [4.149, 5.062, 24.402], [7.588, 4.382, 20.709], [3.012, 4.88, 15.469], [4.177, 9.099, 20.75], [9.389, 5.109, 22.449], [2.224, 3.969, 18.624], [9.398, 7.83, 22.641], [9.398, 1.108, 24.027], [5.898, 10.357, 22.444], [1.347, 2.725, 14.369], [5.331, 0.882, 18.336], [5.689, 10.002, 16.987], [9.053, 6.958, 19.629], [2.4, 6.357, 24.029], [2.384, 8.89, 18.928], [0.732, 3.297, 16.879], [9.388, 10.358, 22.443], [6.881, 2.432, 14.06], [7.647, 5.065, 24.41], [5.898, 5.109, 22.448], [5.9, 1.107, 24.029], [8.501, 5.159, 14.718], [5.72, 5.284, 20.465], [4.092, 1.132, 20.695], [4.149, 2.253, 24.455], [0.65, 3.693, 22.929], [0.524, 2.787, 18.858], [2.563, 5.154, 20.21], [2.397, 5.104, 22.447], [7.583, 9.608, 17.088], [4.151, 8.943, 22.926], [2.4, 2.578, 22.638], [5.899, 7.83, 22.644], [2.397, 10.353, 22.442], [4.173, 7.819, 18.965], [9.506, 5.201, 20.345], [0.647, 10.312, 24.395], [0.65, 7.505, 24.455], [7.494, 1.149, 20.358], [1.728, 1.224, 19.148], [0.65, 8.942, 22.925], [0.827, 0.054, 16.134], [7.649, 3.698, 22.932], [9.12, 10.462, 20.306], [7.651, 7.506, 24.458], [4.15, 3.694, 22.929], [0.645, 3.776, 20.761], [5.73, 10.65, 20.288], [0.651, 2.254, 24.454], [9.398, 6.359, 24.032], [5.902, 2.58, 22.643], [0.389, 5.332, 15.363], [7.648, 7.974, 18.592], [5.9, 6.358, 24.033], [9.399, 2.582, 22.641], [0.648, 5.063, 24.4], [6.108, 6.476, 18.9], [1.736, 5.186, 16.941], [7.959, 6.862, 16.956], [2.399, 7.827, 22.64], [4.27, 3.969, 20.69], [7.649, 8.947, 22.929], [7.459, 4.408, 12.413], [9.582, 8.757, 15.316], [9.56, 6.895, 15.832], [0.897, 6.354, 20.34], [10.109, 3.376, 15.058], [7.326, 2.806, 18.145], [9.571, 10.517, 16.795], [9.53, 4.204, 18.69], [2.804, 3.965, 13.592], [2.844, 1.52, 16.459], [9.091, 1.812, 15.961], [4.089, 6.506, 20.601], [0.237, 0.068, 13.424], [7.315, 1.778, 11.629], [9.602, 1.253, 18.702], [2.953, 6.269, 18.33], [5.499, 6.038, 15.575], [9.535, 9.192, 18.606], [4.562, 8.352, 16.93], [7.616, 7.077, 13.308]]}, "run_times": ["melt and quench of 2 cells with the learned potential PET-MAD, 64 runs (164 atoms): 1,951 to 5,797 s each on 4 vCPUs (AMD EPYC, Intel Xeon).", "r²SCAN relaxation, 128 runs (164 atoms): 260 to 1,866 s each on 16 vCPUs (AMD EPYC, Intel Xeon).", "HSE06 single point, 4 runs (164 atoms): 632 to 1,075 s each on 16 vCPUs (AMD EPYC, Intel Xeon)."]}